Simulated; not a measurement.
{"formula": "Ge7F16", "space_group": "Cc", "property": "one free layer's structure and bands, and the energy to peel it off the crystal", "method": {"name": "r²SCAN+rVV10", "program": "dft", "known_error": "In our tests its exfoliation energies lay within the wide scatter of measurements for three crystals and 35% under the one measurement for a fourth, the gaps of 11 monolayers were on average a fifth narrower than tunnelling spectra give on a substrate (which itself narrows them), and the ionisation energies of three dichalcogenides were within 0.15 eV of the usual values on a substrate, so that with the narrow gaps their affinities came out 0.4 to 0.6 eV too large, while wide-gap BN's ionisation energy was 1.5 eV too small."}, "notes": ["A layer's two faces differ, and the crystal's layers all point one way, so the free layer's energy includes that of the field across it, which the crystal lacks.", "X lies along the layer's a, and Y along its b.", "The layer is polar, so its ionisation energies and affinities are for its lower face and then its upper one, by the heights in its structure.", "The layer's values leave out spin–orbit coupling.", "The layer was relaxed with about 14 Å of vacuum between its images, keeping its symmetry, and wasn't tested for distortions or unstable vibrations. Its cell is converged to about 0.3% by its stress, with any steps made between relaxations in fixed cells.", "The space group and the ground state are the bulk crystal's, as are the sizes of the errors in the later notes, though their warnings about the method hold for the layer too.", "The remaining notes are on the crystal's structure and ground state.", "The gap of a halide in r²SCAN+rVV10 is typically 25 to 35% too narrow, by our tests."], "caution": "Some of these results are doubtful; see the notes after them.", "structure": {"free_layer": {"layer_group_in_its_standard_setting": "pb11", "cell": {"a": 7.467, "b": 9.795, "gamma": 90.0}, "columns": ["element", "x", "y", "height_Å"], "atoms": [["Ge", 0.1916, 0.0461, -3.028], ["Ge", 0.8084, 0.5461, -3.028], ["Ge", 0.3288, 0.4045, -2.273], ["Ge", 0.6712, 0.9045, -2.273], ["Ge", 0.0946, 0.7649, -0.876], ["Ge", 0.9054, 0.2649, -0.876], ["Ge", 0.4279, 0.1406, 0.293], ["Ge", 0.5721, 0.6406, 0.293], ["Ge", 0.1093, 0.5066, 1.893], ["Ge", 0.8907, 0.0066, 1.893], ["Ge", 0.3474, 0.8611, 2.848], ["Ge", 0.6526, 0.3611, 2.848], ["Ge", 0.1584, 0.1978, 4.522], ["Ge", 0.8416, 0.6978, 4.522], ["F", 0.0836, 0.063, -4.522], ["F", 0.9164, 0.563, -4.522], ["F", 0.3915, 0.9677, -3.543], ["F", 0.6085, 0.4677, -3.543], ["F", 0.2851, 0.2183, -3.159], ["F", 0.7149, 0.7183, -3.159], ["F", 0.0823, 0.8846, -2.687], ["F", 0.9177, 0.3846, -2.687], ["F", 0.0144, 0.6275, -2.139], ["F", 0.9857, 0.1275, -2.139], ["F", 0.2785, 0.042, -1.295], ["F", 0.7215, 0.542, -1.295], ["F", 0.4867, 0.3065, -1.244], ["F", 0.5133, 0.8065, -1.244], ["F", 0.1448, 0.3315, -0.788], ["F", 0.8552, 0.8315, -0.788], ["F", 0.376, 0.5676, -0.535], ["F", 0.624, 0.0676, -0.535], ["F", 0.0007, 0.6181, 0.579], ["F", 0.9993, 0.1181, 0.579], ["F", 0.4688, 0.9462, 1.477], ["F", 0.5312, 0.4462, 1.477], ["F", 0.3373, 0.7057, 1.796], ["F", 0.6627, 0.2057, 1.796], ["F", 0.1305, 0.9196, 1.927], ["F", 0.8695, 0.4196, 1.927], ["F", 0.0257, 0.6377, 3.19], ["F", 0.9742, 0.1377, 3.19], ["F", 0.3271, 0.1997, 3.224], ["F", 0.6729, 0.6997, 3.224], ["F", 0.0897, 0.3711, 4.203], ["F", 0.9103, 0.8711, 4.203]], "relaxed_in": "r²SCAN+rVV10"}, "bulk_crystal": {"cell": {"a": 17.753, "b": 7.405, "c": 10.041, "beta": 89.93}, "sites": [["Ge", "4a", 0, 0.0583, 0], ["Ge", "4a", 0.0712, 0.4144, 0.6649], ["Ge", "4a", 0.1373, 0.1462, 0.2889], ["Ge", "4a", 0.2181, 0.3239, 0.95], ["Ge", "4a", 0.282, 0.1679, 0.5973], ["Ge", "4a", 0.3529, 0.3911, 0.2349], ["Ge", "4a", 0.4257, 0.0692, 0.8897], ["F", "4a", 0.0624, 0.1428, 0.4365], ["F", "4a", 0.069, 0.3287, 0.2165], ["F", "4a", 0.0784, 0.0234, 0.7126], ["F", "4a", 0.138, 0.4568, 0.9039], ["F", "4a", 0.1598, 0.143, 0.0077], ["F", "4a", 0.2186, 0.4269, 0.1117], ["F", "4a", 0.2189, 0.2257, 0.7831], ["F", "4a", 0.2802, 0.4941, 0.3898], ["F", "4a", 0.3004, 0.1954, 0.9901], ["F", "4a", 0.338, 0.023, 0.7026], ["F", "4a", 0.3481, 0.3659, 0.6574], ["F", "4a", 0.3734, 0.136, 0.4486], ["F", "4a", 0.4312, 0.4956, 0.3457], ["F", "4a", 0.4464, 0.3779, 0.0875], ["F", "4a", 0.4896, 0.1147, 0.292], ["F", "4a", 0.4931, 0.0079, 0.0452]], "relaxed_in": "r²SCAN+rVV10", "starting_structure": "a calculated one from the Materials Project"}}, "values": {"exfoliation_energy_meV_per_Å2": null, "exfoliation_energy_without_relaxing_the_layer_meV_per_Å2": 127.3, "layer_band_gap_eV": null, "layer_spacing_in_the_crystal_Å": 8.88, "shortest_contact_between_layers_Å": 2.7}, "ground_state": {"method": "r²SCAN+rVV10", "program": "dft", "energy_above_hull_meV_per_atom": 9, "magnetic_order": "none"}, "notes_on_the_results": {"notes": ["As the free layer relaxes it breaks or forms bonds (F–Ge goes from 3.19 to 1.95 Å), so it's no longer the crystal's layer. So the relaxed layer's figures are unreliable, and none is given as a value. Its structure is given as its runs left it.", "The layer changes its shape when it's freed, with atoms moving by up to 1.4 Å.", "Where the edges lie is less sure than the gap, since other valleys may come close.", "The layer's gap in HSE06 isn't given, since that is set up only for a layer with a gap of its own whose two faces' vacuum levels differ by under 0.5 eV.", "The shortest contact between the crystal's layers is Ge–F, which may be partly a chemical bond, unlike those in the van der Waals crystals of our tests."]}, "run_times": {"this_property": ["r²SCAN+rVV10 single point, 13 runs (46 atoms): from 14 s to 67 s (both of those: 3×3×3 k-mesh) on 16 vCPUs (AMD EPYC), summing to 5.3 min.", "r²SCAN+rVV10 relaxation in a fixed cell, 5 runs (46 atoms, 9 k-points, cell with vacuum): from 43 s (10 steps) to 96 s (19 steps) on 16 vCPUs (AMD EPYC), summing to 5.7 min.", "r²SCAN+rVV10 single point with band energies, 3 runs (46 atoms, 9 k-points, cell with vacuum): from 53 s (bands at 10 k-points) to 79 s (bands at 40 k-points) on 16 vCPUs (AMD EPYC), summing to 3.3 min.", "Together these used 3.8 vCPU-hours."]}}